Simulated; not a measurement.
{"material": "amorphous Y₀.₇Si₀.₃O₁.₆₅ on Ga₂AsSb", "family": "amorphous insulators on silicon, germanium and other cubic channels", "design": {"channel": "Ga2AsSb", "host": "Y", "guest": "Si", "share": 0.3, "nitrogen": 0}, "what": "one cell of amorphous Y₀.₇Si₀.₃O₁.₆₅", "formula": "Y28O66Si12", "method": "Quenched from the melt with the learned potential PET-MAD, which also gave the vibrations, and relaxed with its cell in r²SCAN (our DFT code). The gap with vibrations is from one snapshot, so its difference from the gap at rest is noisy. A gap is at Γ. It passes over one filled level for every 20 anions, and up to as many empty ones that are spread over fewer than ten atoms. The optical permittivity is from r²SCAN in VASP.", "check_against_measurements": {"summary": "This method failed its check, against internal photoemission from one group on 12 channels and photoemission from seven groups on silicon. Between channels, a change in the insulator's conduction edge over the channel's valence edge was 0.68 eV off (root mean square), where 0.5 was allowed and predicting no change gives 0.70. A change of insulator was 0.69 eV off for electrons, against 0.64, and 0.87 for holes, against 0.92. Without silica, both were about twice as far off as predicting no change. Against internal photoemission, the conduction edges of insulators other than silica lay 0.5 eV too low on silicon, on average, and 0.5 eV too high on germanium. Barriers for holes were 0.7 eV too high on average, and Al₂O₃'s and HfO₂'s on silicon 0.9 to 2.3 eV too high. Nine of the alloy channels weren't compared, SiGe among them. The channel's gap, which the barrier for electrons subtracts, is unchecked, as are the density, the permittivity and the bonds.", "properties": {}}, "caveats": ["By our own rule, a cell is partly crystallised if its cations' strongest Bragg peak is over half a perfect crystal's. Glassy ones have 0.15 to 0.4 of it, and some lie between.", "The hybrid's gaps of these glasses can miss those of real films by about 2 eV either way. Silica's is 9.9 eV against a measured 8.9 (Afanas'ev and Stesmans, 2000)."], "quench_ps": 14.1, "partly_crystallised": false, "density_g_cm3": 4.296, "optical_permittivity_zz": 3.288, "gap_ev": {"r2scan": 4.494, "hse06": 5.527, "dielectric_dependent_pbe0": 6.761, "dielectric_dependent_pbe0_with_vibrations": 6.639}, "cations": {"Si": {"anions_around": 4.0, "median_bond_angstrom": 1.634}, "Y": {"anions_around": 6.214, "median_bond_angstrom": 2.299}}, "largest_force_left_ev_angstrom": 0.024, "structure_from_learned_potential": {"lattice_angstrom": [[11.465, 0.0, 0.0], [0.0, 11.465, 0.0], [0.0, 0.0, 11.465]], "sites_fractional": [["O", 0.1698, 0.4576, 0.0066], ["O", 0.5625, 0.7918, 0.6996], ["O", 0.3684, 0.5687, 0.0467], ["O", 0.5862, 0.281, 0.9422], ["O", 0.1888, 0.5191, 0.2331], ["O", 0.0842, 0.2101, 0.6219], ["Si", 0.197, 0.2987, 0.6175], ["Y", 0.7761, 0.5208, 0.1507], ["Y", 0.4163, 0.7474, 0.961], ["Si", 0.3815, 0.0397, 0.9814], ["Si", 0.0528, 0.5155, 0.6812], ["Si", 0.1666, 0.9062, 0.3309], ["Y", 0.6106, 0.9697, 0.1708], ["O", 0.3043, 0.2154, 0.6643], ["O", 0.8096, 0.688, 0.0721], ["O", 0.9586, 0.4577, 0.2179], ["Y", 0.0058, 0.0887, 0.4707], ["O", 0.9386, 0.7913, 0.6535], ["O", 0.8516, 0.4636, 0.9757], ["Y", 0.2556, 0.6023, 0.4273], ["O", 0.711, 0.6118, 0.76], ["O", 0.3591, 0.3567, 0.12], ["Y", 0.477, 0.5502, 0.2114], ["Si", 0.3682, 0.8032, 0.2175], ["O", 0.3862, 0.2265, 0.3526], ["O", 0.1625, 0.9603, 0.7603], ["O", 0.3946, 0.7113, 0.323], ["O", 0.1563, 0.7803, 0.396], ["O", 0.5567, 0.1023, 0.7296], ["Y", 0.2333, 0.3232, 0.2963], ["Y", 0.3359, 0.5433, 0.7313], ["Y", 0.1114, 0.0739, 0.0853], ["O", 0.1765, 0.018, 0.418], ["Y", 0.4633, 0.3651, 0.4835], ["O", 0.9454, 0.4585, 0.6068], ["O", 0.8419, 0.2159, 0.0449], ["O", 0.3663, 0.6485, 0.5705], ["O", 0.796, 0.12, 0.4396], ["Y", 0.158, 0.6501, 0.0333], ["O", 0.2625, 0.9876, 0.0293], ["O", 0.6069, 0.2251, 0.4825], ["O", 0.1262, 0.2408, 0.1636], ["Y", 0.0391, 0.1079, 0.781], ["Y", 0.8546, 0.6657, 0.8952], ["O", 0.6449, 0.1628, 0.2551], ["Y", 0.983, 0.7257, 0.4801], ["O", 0.0204, 0.76, 0.9498], ["Si", 0.5957, 0.6904, 0.792], ["O", 0.9278, 0.0247, 0.6497], ["O", 0.2776, 0.7614, 0.1196], ["Si", 0.8556, 0.9044, 0.6828], ["O", 0.6556, 0.6121, 0.2777], ["O", 0.4686, 0.0786, 0.0859], ["Y", 0.7472, 0.4879, 0.6224], ["O", 0.4566, 0.4109, 0.6633], ["O", 0.7305, 0.943, 0.6229], ["O", 0.0516, 0.5602, 0.3955], ["O", 0.6651, 0.7475, 0.4644], ["O", 0.7305, 0.3232, 0.7058], ["O", 0.0485, 0.2555, 0.3895], ["Y", 0.9389, 0.3963, 0.414], ["O", 0.7744, 0.9026, 0.2297], ["O", 0.253, 0.6934, 0.8606], ["O", 0.4824, 0.6156, 0.8246], ["O", 0.2406, 0.3706, 0.502], ["O", 0.6083, 0.4343, 0.1394], ["Y", 0.3401, 0.0271, 0.7248], ["Y", 0.3935, 0.0481, 0.4035], ["Y", 0.9196, 0.8352, 0.1293], ["Y", 0.1043, 0.7756, 0.7758], ["O", 0.6183, 0.7627, 0.9132], ["O", 0.6124, 0.5202, 0.4893], ["Si", 0.8297, 0.0876, 0.9818], ["Y", 0.7437, 0.9207, 0.4144], ["O", 0.4868, 0.8185, 0.1407], ["Si", 0.7034, 0.2132, 0.3742], ["O", 0.1211, 0.6248, 0.6145], ["Si", 0.3127, 0.4392, 0.013], ["O", 0.0781, 0.9305, 0.2232], ["O", 0.8199, 0.8721, 0.8163], ["O", 0.006, 0.5766, 0.7988], ["Si", 0.0558, 0.5575, 0.2536], ["Y", 0.4835, 0.7888, 0.5214], ["O", 0.0679, 0.1979, 0.9368], ["Y", 0.7586, 0.3165, 0.8977], ["O", 0.027, 0.6768, 0.1879], ["O", 0.551, 0.9491, 0.3639], ["O", 0.3521, 0.4067, 0.8829], ["O", 0.3854, 0.4733, 0.3519], ["O", 0.9312, 0.8985, 0.4334], ["O", 0.7055, 0.0199, 0.0019], ["O", 0.3565, 0.1423, 0.8882], ["Y", 0.4636, 0.2758, 0.7975], ["O", 0.8274, 0.1279, 0.8406], ["O", 0.3909, 0.9488, 0.5639], ["O", 0.9379, 0.003, 0.0192], ["Y", 0.6349, 0.9442, 0.8272], ["Y", 0.5316, 0.2631, 0.1216], ["Si", 0.6865, 0.6174, 0.4136], ["O", 0.3069, 0.917, 0.2801], ["O", 0.1573, 0.4146, 0.7038], ["O", 0.7678, 0.3379, 0.3607], ["Y", 0.0188, 0.3404, 0.0453], ["O", 0.4398, 0.9363, 0.894], ["O", 0.8232, 0.5882, 0.4477], ["Y", 0.7127, 0.1466, 0.6337]]}, "structure_after_r2scan": {"lattice_angstrom": [[11.324, -0.082, -0.05], [-0.082, 11.308, 0.112], [-0.05, 0.112, 11.723]], "sites_fractional": [["O", 0.1672, 0.4539, 0.0083], ["O", 0.5667, 0.7905, 0.7018], ["O", 0.3666, 0.5675, 0.0455], ["O", 0.5912, 0.2858, 0.9381], ["O", 0.1921, 0.5184, 0.2339], ["O", 0.0833, 0.2132, 0.6199], ["Si", 0.1973, 0.304, 0.6179], ["Y", 0.7755, 0.5145, 0.1606], ["Y", 0.4145, 0.7471, 0.9627], ["Si", 0.3834, 0.0373, 0.9746], ["Si", 0.0495, 0.5154, 0.6818], ["Si", 0.1672, 0.9071, 0.3271], ["Y", 0.6103, 0.9697, 0.1728], ["O", 0.3062, 0.2194, 0.6617], ["O", 0.8042, 0.6846, 0.0795], ["O", 0.9617, 0.4527, 0.2231], ["Y", 0.0105, 0.0898, 0.4718], ["O", 0.9367, 0.7947, 0.6464], ["O", 0.853, 0.4631, 0.9854], ["Y", 0.2603, 0.5994, 0.4285], ["O", 0.7071, 0.6042, 0.7687], ["O", 0.3589, 0.3514, 0.1173], ["Y", 0.4734, 0.5509, 0.2118], ["Si", 0.3676, 0.8025, 0.217], ["O", 0.3794, 0.2272, 0.3662], ["O", 0.1593, 0.9628, 0.7589], ["O", 0.3946, 0.7103, 0.322], ["O", 0.1583, 0.7798, 0.3934], ["O", 0.5568, 0.105, 0.7281], ["Y", 0.23, 0.3202, 0.298], ["Y", 0.3323, 0.5472, 0.7313], ["Y", 0.1159, 0.0691, 0.0797], ["O", 0.1793, 0.0185, 0.4124], ["Y", 0.4602, 0.3657, 0.4897], ["O", 0.9466, 0.4555, 0.6028], ["O", 0.8382, 0.2136, 0.0438], ["O", 0.3688, 0.6496, 0.5708], ["O", 0.7993, 0.1284, 0.4355], ["Y", 0.1554, 0.647, 0.0358], ["O", 0.2648, 0.9787, 0.0222], ["O", 0.6087, 0.2292, 0.4778], ["O", 0.1269, 0.232, 0.165], ["Y", 0.0382, 0.1117, 0.7808], ["Y", 0.8469, 0.6583, 0.9067], ["O", 0.6402, 0.164, 0.2551], ["Y", 0.9872, 0.7261, 0.481], ["O", 0.0148, 0.7535, 0.9515], ["Si", 0.595, 0.6888, 0.7963], ["O", 0.9247, 0.0327, 0.6476], ["O", 0.2757, 0.7582, 0.1221], ["Si", 0.8539, 0.9068, 0.6773], ["O", 0.6542, 0.6084, 0.2823], ["O", 0.4706, 0.0778, 0.0777], ["Y", 0.7509, 0.495, 0.6269], ["O", 0.4558, 0.4174, 0.6663], ["O", 0.728, 0.9444, 0.6155], ["O", 0.0555, 0.5591, 0.3956], ["O", 0.6689, 0.747, 0.4637], ["O", 0.7342, 0.3245, 0.7038], ["O", 0.0533, 0.2587, 0.3887], ["Y", 0.9374, 0.3953, 0.416], ["O", 0.7756, 0.9041, 0.2326], ["O", 0.2475, 0.6949, 0.8634], ["O", 0.4766, 0.6182, 0.8295], ["O", 0.2393, 0.3821, 0.5064], ["O", 0.6042, 0.4379, 0.1376], ["Y", 0.3424, 0.0277, 0.7215], ["Y", 0.3944, 0.0464, 0.4041], ["Y", 0.9162, 0.8331, 0.1326], ["Y", 0.0951, 0.7757, 0.7806], ["O", 0.6239, 0.7612, 0.9127], ["O", 0.6156, 0.518, 0.4937], ["Si", 0.8297, 0.0847, 0.9819], ["Y", 0.7469, 0.9246, 0.4124], ["O", 0.4873, 0.8167, 0.141], ["Si", 0.702, 0.2184, 0.3692], ["O", 0.1201, 0.6281, 0.6198], ["Si", 0.3117, 0.4361, 0.0116], ["O", 0.078, 0.9305, 0.2209], ["O", 0.8235, 0.8745, 0.8094], ["O", 0.9918, 0.5721, 0.793], ["Si", 0.0587, 0.5563, 0.2565], ["Y", 0.4899, 0.7911, 0.5269], ["O", 0.0643, 0.1984, 0.9374], ["Y", 0.7647, 0.3186, 0.8929], ["O", 0.0264, 0.6755, 0.1893], ["O", 0.5524, 0.9472, 0.3633], ["O", 0.3506, 0.4057, 0.8843], ["O", 0.3888, 0.4711, 0.3532], ["O", 0.9368, 0.9024, 0.4328], ["O", 0.7051, 0.0129, 0.0023], ["O", 0.3552, 0.1414, 0.8826], ["Y", 0.4649, 0.2802, 0.7973], ["O", 0.8272, 0.1263, 0.8438], ["O", 0.3947, 0.951, 0.5647], ["O", 0.9381, 0.9993, 0.0205], ["Y", 0.6393, 0.9462, 0.8284], ["Y", 0.5345, 0.2643, 0.1129], ["Si", 0.6881, 0.6157, 0.4144], ["O", 0.3083, 0.9192, 0.2752], ["O", 0.156, 0.4149, 0.7066], ["O", 0.7657, 0.3452, 0.3451], ["Y", 0.0159, 0.3353, 0.0525], ["O", 0.4429, 0.9358, 0.8899], ["O", 0.8274, 0.5887, 0.4458], ["Y", 0.7111, 0.1491, 0.6277]]}, "run_times": ["r²SCAN and HSE06 on the channel's crystal in our DFT code (8 atoms): 91 s on 16 vCPUs (AMD EPYC).", "melt, quench and vibrations of the glass with PET-MAD, 6 runs (106 atoms): 1,943 to 2,225 s each on 4 vCPUs (AMD EPYC).", "r²SCAN relaxation of the glass in our DFT code, 6 runs (106 atoms): 108 to 1,017 s each on 16 vCPUs (AMD EPYC, Intel Xeon).", "levels of the glass in our DFT code, once with HSE06 and twice with dielectric-dependent PBE0, 6 runs (106 atoms): 289 to 596 s each on 16 vCPUs (AMD EPYC, Intel Xeon).", "melt and quench of the insulator on the channel with PET-MAD, 10 runs (243 atoms): 502 to 1,318 s each on 16 vCPUs (AMD EPYC, Intel Xeon).", "r²SCAN relaxation of the stack in our DFT code, 10 runs (243 atoms): 240 to 669 s each on 16 vCPUs (AMD EPYC, Intel Xeon)."]}